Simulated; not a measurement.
{"formula": "BaCa5", "space_group": "Cm", "property": "electric field gradients and quadrupole couplings", "method": {"name": "r²SCAN", "program": "dft", "known_error": "In our tests on 74 crystals, none a known magnet or with a U, 83 quadrupole couplings lay typically 10% from the measured ones, but small ones can be far off, and in four salts with nearly degenerate d orbitals Fe's Mössbauer splittings were mostly 1.6 to 3 times too large."}, "notes": ["The gradients are for atoms at rest. Vzz is the tensor's principal value of largest size. A coupling is the size of eQVzz/h, for the isotope's tabulated quadrupole moment Q (Stone, IAEA, INDC(NDS)-0833, 2021). A site's number counts its element's sites in the structure's order.", "The gradients are those of the magnetic state, whose order, uneven filling of the orbitals or slight distortion can give a site a gradient or an asymmetry that the structure's symmetry forbids. Where it makes a site's atoms differ, the largest is given. An NQR line leaves out the hyperfine field of that order, which would split it."], "caution": "Some of these results are doubtful; see the notes after them.", "structure": {"cell": {"a": 14.99, "b": 4.029, "c": 9.607, "beta": 104.98}, "sites": [["Ba", "2a", 0, 0, 0], ["Ca", "2a", 0.0515, 0, 0.6033], ["Ca", "2a", 0.3253, 0, 0.6555], ["Ca", "2a", 0.3789, 0, 0.2833], ["Ca", "2a", 0.6665, 0, 0.3387], ["Ca", "2a", 0.7249, 0, 0.941]], "relaxed_in": "r²SCAN", "starting_structure": "a calculated one from the Alexandria database"}, "values": {"sites": {"Ba": {"Vzz_1e21_V_per_m2": 6.66, "asymmetry": 0.33, "Vzz_axis": "along b", "isotope": "137Ba", "quadrupole_coupling_size_MHz": 38.0, "highest_NQR_line_MHz": 19.3}, "Ca1": {"Vzz_1e21_V_per_m2": null}, "Ca2": {"Vzz_1e21_V_per_m2": null}, "Ca3": {"Vzz_1e21_V_per_m2": null}, "Ca4": {"Vzz_1e21_V_per_m2": null}, "Ca5": {"Vzz_1e21_V_per_m2": null}}}, "ground_state": {"method": "r²SCAN", "program": "dft", "energy_above_hull_meV_per_atom": 7, "magnetic_order": "ferromagnetic"}, "notes_on_the_results": {"notes": ["In 10²¹ V/m², Vzz comes out as +0.38 (asymmetry 0.00) at Ca1, +0.41 (asymmetry 0.58) at Ca2, −0.42 (asymmetry 0.94) at Ca3, +0.28 (asymmetry 0.95) at Ca4 and +0.74 (asymmetry 0.82) at Ca5. That isn't given as a value, since it changes much with the k-points.", "At Ba, a coarser mesh of k-points changes the gradient by 20%.", "Where the asymmetry is near 1, Vzz's sign and axis say little.", "The remaining notes are on the crystal's structure and ground state.", "The crystal lies 7 meV per atom above another structure of this formula, one from Alexandria in space group P-62m.", "DFT often gives a metal weak moments that the real one lacks, so this one's may not be real."]}, "run_times": {"this_property": ["r²SCAN single point with electric field gradients, 2 runs (6 atoms, spin-polarised): 6.5 min (768 k-points) and 49 min (1,620 k-points) on 16 vCPUs."]}}